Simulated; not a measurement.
{"formula": "Cd2ZnO3", "space_group": "Imm2", "property": "point defect", "of": {"defect": "In on Cd's site"}, "method": {"name": "r²SCAN supercell at one k-point, searched from several starting structures in PBEsol, corrected for its size, and set against HSE06's band edges", "program": "VASP 6.6.1, with our DFT code for the band edges and the permittivity, and pydefect 0.10.1 for the correction"}, "notes": ["The remaining notes are on the crystal's structure and ground state.", "The gap of an oxide of Zn, Cd, In or tetravalent Sn in r²SCAN is often half the real one."], "caution": "Some of these results are doubtful; see the notes after them.", "structure": {"cell": {"a": 3.42, "b": 10.414, "c": 4.924}, "sites": [["Cd", "4d", 0, 0.3369, 0], ["Zn", "2a", 0, 0, 0.0044], ["O", "2b", 0, 0.5, 0.7157], ["O", "4d", 0, 0.1548, 0.7773]], "relaxed_in": "r²SCAN", "starting_structure": "a calculated one from the Alexandria database"}, "values": {"host_band_gap_eV": 1.26, "stable_charges": [1, 0], "further_charges_may_be_stable": true, "transition_levels": [{"charges": "+1/0", "above_valence_band_eV": 1.25, "below_conduction_band_eV": 0.01, "kind": "shallow donor"}], "formation_energy_with_fermi_level_at_valence_band_top_eV": {"+1": -2.01, "0": -0.77}, "formation_energy_with_fermi_level_in_mid_gap_eV": -1.38, "growth_for_these_energies": {"favours_the_defect": "most", "chemical_potentials_from_elements_at_0_K_eV": {"In": -0.92, "Cd": 0.0}, "in_equilibrium_with": ["the phases into which the crystal would decompose, in its place", "elemental Cd", "solid CdO from the Materials Project", "solid CdIn₂O₄ from the Materials Project"]}}, "ground_state": {"method": "r²SCAN", "program": "our DFT code", "energy_above_hull_meV_per_atom": 77, "magnetic_order": "none"}, "notes_on_the_results": {"notes": ["Its formation energy is below zero at every Fermi level, so either the crystal takes up this defect in bulk, or a competing phase that would limit it isn't listed.", "Charges from +1 to −1 were calculated, in a supercell of 54 atoms whose images lie 10.3 Å apart. There, at one mean-value k-point, away from Γ, VASP relaxed ten defect structures with PBEsol, and then, with r²SCAN, the best at each charge that the defect held. A relaxation stops, often at its first step in the second functional, once it is predicted to gain under 4 meV more in the first or 8 meV in the second, and that gain is counted. One that runs out of steps may have up to 50 meV left. The size correction (after Kumagai and Oba) uses a static permittivity of 11.1 to 11.8 by axis, from our DFT code's perturbation theory with r²SCAN. That functional gives this crystal a direct gap of only 0.23 eV, so the permittivity is a rough one, from a coarse k-mesh that avoids the points of high symmetry.", "Aligned by the mean electrostatic potential, HSE06's valence-band top lies 0.74 eV below r²SCAN's, and its conduction-band bottom 0.31 eV above r²SCAN's, whose gap is 0.22 eV with the supercell's settings. Unless it is said below, a deep level stays put while those edges move, so its depth changes by that edge's shift.", "The level (+1/0) is shallow: no deeper state of its electron was found by a search that began in PBEsol, and a hydrogen-like model with a calculated band mass of 0.1 free-electron masses binds it by roughly 0.011 eV.", "At a charge of +1, it has 4 O at 2.08 Å, where Cd had 4 O at 2.19 Å.", "These energies put the crystal 77 meV per atom above its competing phases of other formulas, so it is taken as level with them, which narrows the chemical potentials' range or fixes them.", "At a charge of −1 the extra electrons spread widely from each of the search's usual starting structures that settled in PBEsol, whose conduction band lies too low. So four distorted starting structures were relaxed again at a k-point where that band lies 0.87 eV higher. None gave a settled structure with those electrons localised in the gap. A DX centre isn't ruled out.", "O₂ is taken as no richer than at 1000 K and 1 bar, and all else is at 0 K. No growth is in equilibrium with so unstable a crystal. Its own atoms' chemical potentials are on average 0.08 eV higher than those that are used, and one element's may be many times that, which would shift the formation energies, but not the levels.", "With so narrow a gap in r²SCAN the bands are far from parabolic, so the band mass is rough, and so is a shallow level's depth. Only the nearest neighbours are listed, so longer bonds may be left out."], "on_the_method": {"known_error": "Twenty donors' levels were 0.15 eV from measured ones on average, but the seven deeper than 0.1 eV were 0.4 off and the worst 1.4; formation energies were 0.5 eV off for Schottky and Frenkel pairs, nearly all in halides, and a like calculation of neutral oxygen vacancies was 0.8 eV off."}}, "run_times": {"this_property": ["Our DFT code, r²SCAN single point (6 atoms, 120 k-points): 5 s on 4 vCPUs (Intel Xeon 6975P-C).", "Our DFT code, HSE06 single point (6 atoms, 243 k-points): 35 s on 16 vCPUs (AMD EPYC).", "Our DFT code, r²SCAN single point with band energies (6 atoms, 243 k-points, bands at 4 k-points): 11 s on 4 vCPUs (Intel Xeon 6975P-C).", "Our DFT code, r²SCAN DFPT permittivity and Born charges with their ground state (6 atoms, 135 k-points): 6.2 min on 4 vCPUs (AMD EPYC 7R32).", "Our DFT code, r²SCAN DFPT Γ-point phonons with their ground state (6 atoms, 135 k-points): 12 min on 4 vCPUs (Intel Xeon 6975P-C).", "pydefect, finite-size charge corrections, 9 runs: 2 to 3 s each on 4 vCPUs (AMD EPYC), summing to 23 s.", "Its runs, timed or not, include those on the perfect crystal, and any on an element, but not those behind its hull of competing phases."]}}